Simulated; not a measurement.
{"formula": "Ag3Zn2Al2", "space_group": "P-1", "property": "optical response and colour of a metal", "method": {"name": "r²SCAN", "program": "dft", "known_error": "In our tests on 21 metals, its reflectance near 633 nm missed the measured one by 4 percentage points in the median, but by 19 to 28 in copper, TiN and AuAl₂, and in an earlier test by 38 in VN."}, "notes": ["The spectrum is that of independent particles, without local fields or spin–orbit coupling. The free electrons' damping isn't calculated, but taken as 0.1 eV. The transitions between bands are smeared by 0.1 eV, and their lifetimes, which would smooth peaks and dips, are left out.", "A reflectance is a flat surface's at normal incidence, and the colour is that of its mirror reflection in daylight. They and ε are means over polarisations. The film is free-standing and has that mean ε, and the sunlight is AM1.5G. The sphere is far smaller than the wavelength, and a value for a range is a mean over photon energy.", "r²SCAN puts the filled d bands of Ag too high, so any transitions from them begin too low, in a true metal by some tenths of an eV.", "The lowest plasmon is taken as the first energy at which ε₁ rises through zero with an ε₂ under 2, or under 5 if that zero is sharp. The strongest peak of energy loss can lie far higher. Over 8 eV ε₁ often grazes zero, so the plasmon can be many eV wide, and another zero could have counted. Its energy hasn't been tested against measurement.", "The remaining notes are on the crystal's structure and ground state.", "The crystal's structure is within 0.1 Å of space group C2/m."], "structure": {"cell": {"a": 2.98, "b": 6.171, "c": 6.722, "alpha": 111.15, "beta": 90.17, "gamma": 103.71}, "sites": [["Ag", "1a", 0, 0, 0], ["Ag", "2i", 0.2769, 0.5547, 0.842], ["Zn", "2i", 0.4336, 0.8648, 0.2892], ["Al", "2i", 0.1418, 0.2808, 0.4244]], "relaxed_in": "r²SCAN", "starting_structure": "a calculated one from the Alexandria database"}, "values": {"unscreened_plasma_energy_of_free_electrons_eV": 7.35, "least_unscreened_plasma_energy_over_polarisations_eV": 6.5, "polarisation_of_plasmon_and_onset": "in the direction in which the crystal conducts best", "lowest_plasmon_eV": 10.54, "interband_onset_eV": null, "reflectance_percent": {"450 nm": 77, "550 nm": 76, "633 nm": 75, "650 nm": 75}, "permittivity_at_633_nm": {"ε1": -21, "ε2": 24}, "interband_ε2": {"0.5 eV": 96, "0.75 eV": 69, "1 eV": 45, "1.25 eV": 36, "1.5 eV": 29, "2 eV": 23, "3 eV": 9.4, "5 eV": 3.3}, "plasmonic_quality_−ε1/ε2_at_633_nm": 0.86, "colour_CIELAB": {"L*": 90, "a*": -1, "b*": 0, "C*": 1}, "sunlight_absorbed_by_an_opaque_piece_percent": 21, "daylight_through_a_10_nm_film_percent": 16, "width_of_hyperbolic_range_eV": 0.0, "absorption_of_a_small_sphere_in_water_um2_per_um3": {"400 to 700 nm": 9.2, "700 to 1350 nm": 2.5}, "mean_interband_ε2_from_800_to_2500_nm": 51}, "ground_state": {"method": "r²SCAN", "program": "dft", "energy_above_hull_meV_per_atom": 30, "magnetic_order": "none"}, "notes_on_the_results": {"notes": ["The free electrons' plasma energy is 7.35 eV (7.8 at 7° from a, 7.7 at 17° from b and 6.5 at 38° from c). The plasmon is given for light polarised in the direction in which the crystal conducts best. With the transitions between bands, the lowest plasmon lies at 10.54 eV, where that polarisation's ε₁ rises through zero and ε₂, with the free electrons' part, is 1.3.", "For light polarised in the direction in which the crystal conducts best, the ε₂ of the transitions between bands is already over 1 at 0.3 eV, the lowest energy that is looked at, so no onset is given. A clear window, in which it stays under 1 just above the plasmon, is looked for only where the plasmon lies under 5 eV.", "At 633 nm, by axis, ε is −28 + 19i at 7° from a, −25 + 24i at 8° from b and −8.5 + 29i nearly perpendicular to the ab plane. Depending on the polarisation, the reflectance runs from 65 to 82%, a contrast of 17 points.", "The absorption of a small sphere of it in water has no strong, clear peak between 0.5 and 5 eV, but rises to 158 μm² per μm³ by 5 eV. The sphere's plasmon needs ε₁ near −3.5 and a small ε₂."]}, "run_times": {"this_property": ["r²SCAN single point with independent-particle optics (7 atoms, 616 k-points, 308-point k-mesh for the optics, 79 bands, k·p interpolation between the k-points): 36 s on 16 vCPUs (AMD EPYC)."]}}